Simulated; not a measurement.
{"formula": "BaBiZnF7", "space_group": "P2_1/c", "property": "refractive index and optical absorption", "method": {"name": "r²SCAN with spin–orbit coupling, by independent particles, with the shift that would give HSE06's gap without the coupling, and without excitons, local fields or phonons", "program": "dft", "known_error": "In our tests it missed 15 measured gaps of compounds of Tl, Pb or Bi by 0.4 eV on average, mostly too low, and eight refractive indices were 4% too high."}, "notes": ["Each transition is smeared by 0.1 eV, which limits how well an onset is placed.", "The remaining notes are on the crystal's structure and ground state.", "Without spin–orbit coupling, the gap in r²SCAN of a compound of Pb, Bi or Po can be far wider than the real one, as it is in PbTe and Bi₂Te₃.", "With spin–orbit coupling a gap in r²SCAN is usually too narrow, so it needn't be nearer the real one than the gap without."], "caution": "The crystal's structure or ground state is in some doubt; see the notes after the results.", "values": {"refractive_index_at_long_wavelengths": 1.66, "electronic_permittivity": 2.75, "refractive_index_at_589_nm": 1.68, "refractive_index_at_589_nm_by_polarisation": {"at 18° from a": 1.66, "at 21° from c": 1.68, "along b": 1.69}, "birefringence_at_long_wavelengths": 0.027, "birefringence_at_589_nm": 0.029, "abbe_number": 44, "onset_of_direct_absorption_at_1_per_μm_eV": 5.87, "onset_above_band_gap_eV": 0.02, "onset_of_direct_absorption_at_10_per_μm_eV": 5.88, "direct_absorption_at_589_nm_per_μm": 0, "efficiency_of_an_ideal_solar_cell_0.5_μm_thick_by_direct_absorption_percent": 0.0}, "structure": {"cell": {"a": 5.61, "b": 10.95, "c": 9.645, "beta": 93.61}, "sites": [["Ba", "4e", 0.2499, 0.1564, 0.0274], ["Bi", "4e", 0.2734, 0.5766, 0.1365], ["Zn", "4e", 0.2109, 0.6485, 0.7893], ["F", "4e", -0.0002, 0.2059, 0.2761], ["F", "4e", 0.0946, 0.5513, 0.6335], ["F", "4e", 0.0833, 0.1142, 0.5912], ["F", "4e", 0.3187, 0.7289, 0.9705], ["F", "4e", 0.3518, 0.0048, 0.3865], ["F", "4e", 0.3934, 0.5173, 0.3484], ["F", "4e", 0.4843, 0.7564, 0.7244]], "relaxed_in": "r²SCAN", "starting_structure": "a calculated one from the Materials Project"}, "ground_state": {"method": "r²SCAN", "program": "dft", "energy_above_hull_meV_per_atom": 31, "magnetic_order": "none"}, "notes_on_the_results": {"notes": ["Every transition is moved up by 1.00 eV, which without the coupling would make the least direct gap 6.78 eV, as in HSE06. The coupling narrows r²SCAN's least direct gap by 0.92 eV, to 4.87 eV, which the shift makes 5.87 eV. It narrows r²SCAN's band gap by 0.87 eV, and the same change turns the 6.72 eV in HSE06 into 5.85 eV.", "Up to 13 eV, the mean ε₂, smoothed by 0.1 eV, has peaks of 3.3 at 6.1 eV, 3.4 at 8.0 eV and 2.1 at 9.7 eV.", "Without the coupling, by the same functional and shift, absorption would reach 1 per μm at 6.78 eV, which is 0.06 eV above its band gap of 6.72 eV; the index at 589 nm would be 1.66; the Abbe number would be 52.7; a film's efficiency would be 0.0%.", "The remaining notes are on the crystal's structure and ground state.", "The crystal's relaxation moved far from the starting structure.", "The ground state's band edges weren't searched for again with spin–orbit coupling, so its gap with that may be too wide."]}, "run_times": {"this_property": ["r²SCAN single point (40 atoms, 20 k-points): 37 s on 4 vCPUs (Intel Xeon).", "HSE06 single point with band energies (40 atoms, 8 k-points, bands at 5 k-points): 68 s on 16 vCPUs (Intel Xeon).", "r²SCAN+SOC single point with band energies (40 atoms, 20 k-points, with a search for the band edges over many further k-points): 79 s on 16 vCPUs (Intel Xeon).", "r²SCAN+SOC single point with independent-particle optics (40 atoms, 45 k-points, 360-point k-mesh for the optics, 650 bands): 33 min on 16 vCPUs (Intel Xeon).", "r²SCAN single point with independent-particle optics, 2 runs (40 atoms, 325 bands): 2.1 min (45 k-points, 360-point k-mesh for the optics) and 2.1 min (36 k-points, 18-point k-mesh for the optics, k·p interpolation between the k-points) on 16 vCPUs.", "Together these used 11 vCPU-hours."]}}